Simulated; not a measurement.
{"formula": "Cs3NaMo2O8", "space_group": "P-3m1", "property": "electric field gradients and quadrupole couplings", "method": {"name": "r²SCAN", "program": "dft", "known_error": "In our tests on 74 crystals, 83 quadrupole couplings of various elements lay typically 10% from the measured ones, and within 25% four times in five, though small ones can be far off."}, "notes": ["The gradients are for atoms at rest. Vzz is the tensor's principal value of largest size. A coupling is the size of eQVzz/h, for the isotope's tabulated quadrupole moment Q (Stone, IAEA, INDC(NDS)-0833, 2021). A site's number counts its element's sites in the structure's order.", "The remaining notes are on the crystal's structure and ground state.", "In a wide-gap oxide of Ti, V, Nb, Ta, Mo or W, the gap in r²SCAN is typically 0 to 15% below the measured edge of absorption, by our tests."], "values": {"sites": {"Cs1": {"Vzz_1e21_V_per_m2": -8.49, "asymmetry": 0.0, "isotope": "133Cs", "quadrupole_coupling_size_MHz": 0.704, "highest_NQR_line_MHz": 0.151}, "Cs2": {"Vzz_1e21_V_per_m2": 2.12, "asymmetry": 0.0, "isotope": "133Cs", "quadrupole_coupling_size_MHz": 0.176, "highest_NQR_line_MHz": 0.038}, "Na": {"Vzz_1e21_V_per_m2": -0.36, "asymmetry": 0.0, "Vzz_axis": "along c", "isotope": "23Na", "quadrupole_coupling_size_MHz": 0.916, "highest_NQR_line_MHz": 0.458}, "Mo": {"Vzz_1e21_V_per_m2": -2.22, "asymmetry": 0.0, "isotope": "95Mo", "quadrupole_coupling_size_MHz": 1.18, "highest_NQR_line_MHz": 0.354}, "O1": {"Vzz_1e21_V_per_m2": 0.87, "asymmetry": 0.0, "isotope": "17O", "quadrupole_coupling_size_MHz": 0.54, "highest_NQR_line_MHz": 0.162}, "O2": {"Vzz_1e21_V_per_m2": 1.59, "asymmetry": 0.6, "isotope": "17O", "quadrupole_coupling_size_MHz": 0.983, "highest_NQR_line_MHz": 0.278}}}, "structure": {"cell": {"a": 6.336, "c": 8.24}, "sites": [["Cs", "1a", 0, 0, 0], ["Cs", "2d", "1/3", "2/3", 0.3304], ["Na", "1b", 0, 0, 0.5], ["Mo", "2d", "1/3", "2/3", 0.7642], ["O", "2d", "1/3", "2/3", 0.977], ["O", "6i", 0.1815, 0.8185, 0.6889]], "relaxed_in": "r²SCAN", "starting_structure": "a calculated one from the Open Quantum Materials Database"}, "ground_state": {"method": "r²SCAN", "program": "dft", "energy_above_hull_meV_per_atom": 4, "magnetic_order": "none"}, "run_times": {"this_property": ["r²SCAN single point with electric field gradients (14 atoms, 144 k-points): 14 s on 4 vCPUs (AMD EPYC)."]}}